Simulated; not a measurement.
{"formula": "Ba2ZnIn2", "space_group": "C2/m", "property": "plasma frequency and Fermi velocity", "method": {"name": "r²SCAN", "program": "The DFT code and BoltzTraP2 26.3.1", "known_error": "In our tests on 28 metals, its plasma frequencies missed the measured ones by 13% in the median and were mostly too high, most of all in the magnets Fe and FeSn, at 1.7 and 2.6 times the measured."}, "notes": ["BoltzTraP2 interpolated the bands from 1498 irreducible k-points. The sums over the Fermi surface are at 300 K, without spin–orbit coupling. The plasma frequency is Drude's, unscreened. All electrons are taken to have one mean free path λ, which isn't calculated. Correlations that make electrons heavier are left out."], "structure": {"cell": {"a": 11.926, "b": 5.219, "c": 12.247, "beta": 116.93}, "sites": [["Ba", "4i", 0.0883, 0, 0.3834], ["Ba", "4i", 0.3177, 0, 0.8361], ["Zn", "4i", 0.3671, 0, 0.1452], ["In", "4i", 0.0918, 0, 0.9459], ["In", "4i", 0.387, 0, 0.3842]], "relaxed_in": "r²SCAN", "starting_structure": "a calculated one from the Alexandria database"}, "values": {"plasma_frequency_eV": 2.22, "rms_fermi_velocity_1e5_m_per_s": 3.15, "resistivity_times_mean_free_path_1e-16_ohm_m2": 33.7, "lowest_plasma_frequency_eV": 1.94, "highest_plasma_frequency_eV": 2.57, "resistivity_times_mean_free_path_along_best_axis_1e-16_ohm_m2": 25.3, "resistivity_times_mean_free_path_along_worst_axis_1e-16_ohm_m2": 42.9}, "ground_state": {"method": "r²SCAN", "program": "dft", "energy_above_hull_meV_per_atom": 57, "magnetic_order": "none"}, "notes_on_the_results": {"notes": ["The plasma frequency is 2.57 eV along b, 2.10 at 5° from the normal to the ab plane and 1.94 at 5° from a, with a root mean square of 2.22. On their own k-mesh, these sums have 0.64 states per eV and atom at the Fermi level.", "The resistivity times λ is 25.3 × 10⁻¹⁶ Ω m² along b, 38.4 at 8° from the normal to the ab plane and 42.9 at 8° from a, with a harmonic mean of 33.7."]}, "run_times": {"this_property": ["r²SCAN single point with band energies, 7 runs (10 atoms, 128 k-points): from 11 s (bands at 69 k-points) to 60 s (bands at 1,498 k-points) on 16 vCPUs (AMD EPYC), summing to 3.0 min.", "BoltzTraP2, band interpolation and Boltzmann transport, 4 runs (10 atoms, 6 bands): from 3 s (69 irreducible k-points) to 9 s (1,498 irreducible k-points) on 4 vCPUs (AMD EPYC), summing to 18 s.", "Together these used 49 vCPU-minutes."]}}